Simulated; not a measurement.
{"formula": "IrPd4Pt15", "space_group": "P4/mmm", "property": "plasma frequency and Fermi velocity", "method": {"name": "r²SCAN", "program": "The DFT code and BoltzTraP2 26.3.1", "known_error": "In our tests on 28 metals, its plasma frequencies missed the measured ones by 13% in the median and were mostly too high, most of all in the magnets Fe and FeSn, at 1.7 and 2.6 times the measured."}, "notes": ["These are the figures of the magnetic order that is given, and can change much with that order.", "The remaining notes are on the crystal's structure and ground state.", "r²SCAN can give a metal moments that are too large, or that the real one lacks, and can choose the wrong order."], "caution": "Some of these results are doubtful; see the notes after them.", "structure": {"cell": {"a": 3.93, "c": 19.608}, "sites": [["Ir", "1a", 0, 0, 0], ["Pd", "2g", 0, 0, 0.1982], ["Pd", "2g", 0, 0, 0.4002], ["Pt", "1c", 0.5, 0.5, 0], ["Pt", "2e", 0, 0.5, 0.5], ["Pt", "2h", 0.5, 0.5, 0.2001], ["Pt", "2h", 0.5, 0.5, 0.3995], ["Pt", "4i", 0, 0.5, 0.0984], ["Pt", "4i", 0, 0.5, 0.2996]], "relaxed_in": "r²SCAN", "starting_structure": "a calculated one from the Alexandria database"}, "values": {"plasma_frequency_eV": null, "rms_fermi_velocity_1e5_m_per_s": null, "resistivity_times_mean_free_path_1e-16_ohm_m2": null, "spin_polarisation_of_current_percent": null}, "ground_state": {"method": "r²SCAN", "program": "dft", "energy_above_hull_meV_per_atom": 16, "magnetic_order": "ferromagnetic"}, "notes_on_the_results": {"notes": ["The sums over the Fermi surface are at 300 K, without spin–orbit coupling. The plasma frequency is Drude's, unscreened. All electrons are taken to have one mean free path λ, which isn't calculated. Correlations that make electrons heavier are left out. The figures below failed a check, so they are only a guide, and aren't given as values.", "The plasma frequency is 5.62 eV in the ab plane and 5.00 along c, with a root mean square of 5.42. The root-mean-square velocity is 3.24 × 10⁵ m/s.", "The resistivity times λ is 5.84 × 10⁻¹⁶ Ω m² in the ab plane and 8.56 along c, with a harmonic mean of 6.53.", "The mean plasma frequency is 3.83 eV for the majority spin and 3.84 eV for the minority spin, which add in squares. In these sums the two spins have 0.75 and 0.88 states per eV and atom, with root-mean-square velocities of 3.38 and 3.12 × 10⁵ m/s. With one relaxation time, the current's spin polarisation is 0%.", "These figures fail our check of the slopes at some points, where the interpolated ones are about 7% too shallow.", "The remaining notes are on the crystal's structure and ground state.", "The moments vanish in a run with spin–orbit coupling, so the magnetic order that is given may exist only without it."]}, "run_times": {"this_property": ["r²SCAN single point with band energies, 149 runs (20 atoms, 864 k-points, spin-polarised): from 65 s (bands at 44 k-points) to 6.0 min (bands at 225 k-points) on 16 vCPUs, summing to 5.9 h.", "BoltzTraP2, band interpolation and Boltzmann transport, 6 runs (20 atoms): from 9 s (50 bands, 44 irreducible k-points) to 1.8 min (52 bands, 3,125 irreducible k-points) on 4 vCPUs (Intel Xeon), summing to 3.4 min.", "BoltzTraP2, band interpolation and Boltzmann transport (20 atoms, 52 bands, 8,330 irreducible k-points): 7.0 min on 32 vCPUs (Intel Xeon).", "Together these used 99 vCPU-hours."]}}